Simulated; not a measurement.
{"formula": "MnNiSb", "space_group": "F-43m", "property": "relaxed structure and formation energy", "method": {"name": "r²SCAN", "program": "dft", "known_error": "On magnetic metals in our tests, it missed measured formation enthalpies by 0.08 eV per atom and volumes by 2% on average."}, "notes": ["A learned potential took the relaxation's first steps, and DFT finished it. No distortion of lower symmetry was looked for, except any that an order of spins or orbitals brings, so the crystal may be unstable against one.", "The values with spin–orbit coupling rest on a further run, with no atom moved and the spins started along c. All the others leave it out.", "The hull is built from a list of measured and predicted phases of these elements, in the same method. Most of those were relaxed by a learned potential and then loosely by DFT, which in a few left the potential's cell as it was.", "In our tests the cohesive energies of 22 transition metals missed by 0.4 eV per atom on average, and a compound carries its elements' errors in proportion.", "The states at the Fermi level are averaged over about 0.1 eV.", "The relaxed crystal is itself among the listed phases, one from the Materials Project.", "r²SCAN can give a metal moments that are too large, or that the real one lacks, and can choose the wrong order.", "r²SCAN's large moments on Mn made several metals' volumes over 5% too large in our tests."], "values": {"formation_energy_eV_per_atom": -0.38, "energy_above_hull_meV_per_atom": 0, "cohesive_energy_eV_per_atom": 3.86, "band_gap_eV": 0.0, "states_at_fermi_level_per_eV_per_atom": 0.29, "unenhanced_sommerfeld_coefficient_mJ_per_K2_per_mol_of_atoms": 0.69, "density_g_per_cm3": 7.65, "volume_Å3_per_atom": 17.03, "magnetic_order": "ferromagnetic", "kind_of_order_is_decided_in_this_method": true, "net_moment_μB_per_formula_unit": 4.06, "formation_energy_with_spin_orbit_eV_per_atom": -0.376, "band_gap_with_spin_orbit_eV": 0.0, "states_at_fermi_level_with_spin_orbit_per_eV_per_atom": 0.29, "dimensions_of_bonding": 3, "is_polar": false, "nearest_neighbours_Å": {"Mn–Ni": 2.55, "Ni–Sb": 2.55}, "neighbours": {"Mn": "4 Ni at 2.55 Å and 6 Sb at 2.95 Å", "Ni": "4 Sb at 2.55 Å and 4 Mn at 2.55 Å", "Sb": "4 Ni at 2.55 Å and 6 Mn at 2.95 Å"}, "lowest_mixture_of_other_formulas": [{"formula": "MnNi", "space_group": "Pm-3m", "share_of_atoms": 0.333, "formation_energy_eV_per_atom": -0.292, "structure_is_from": "the Materials Project"}, {"formula": "MnSb", "space_group": "P6_3/mmc", "share_of_atoms": 0.333, "formation_energy_eV_per_atom": -0.235, "structure_is_from": "the Materials Project"}, {"formula": "NiSb", "space_group": "P6_3/mmc", "share_of_atoms": 0.333, "formation_energy_eV_per_atom": -0.255, "structure_is_from": "the Materials Project"}], "energy_above_that_mixture_meV_per_atom": -120}, "measured": ["Measured at an unlisted temperature: a = 5.927 Å (Otto et al., Journal of Physics: Condensed Matter 1, 2341, 1989; COD 1538915). The relaxed volume is 1.9% smaller.", "The measured magnetic order is ferromagnetic, by SQUID magnetometry, on a single crystal (Singh et al., Advanced Science, 2024).", "The measured net moment is 4.02 μB per formula unit, at 5 K, by SQUID magnetometry, on a polycrystal of several large grains (Ritchie et al., Physical Review B, 2003).", "The measured ordered moment of its Mn atoms is 3.79 μB, at 15 K, by polarised neutron scattering (quoted by Katsnelson et al., arXiv:0711.0872, 2007).", "The measured ordered moment of its Ni atoms is 0.19 μB, at 15 K, by polarised neutron scattering (quoted by Katsnelson et al., arXiv:0711.0872, 2007).", "The measured Curie temperature is about 730 K (quoted by Galanakis et al., arXiv:cond-mat/0203534, 2002).", "The measured anomalous Hall conductivity is 135 S/cm, in size, the intrinsic part, with the magnetisation along [110], from 2 to 300 K, by scaling of the Hall resistivity, on a single crystal (Singh et al., Advanced Science, 2024).", "A real order can be non-collinear, or repeat over a longer distance than any of the few arrangements that are calculated.", "A measured moment includes the orbital part, which a calculation without spin–orbit coupling leaves out.", "An ordered moment that is measured by neutrons includes the orbital part, and in an antiferromagnet is lowered by zero-point fluctuations of the spins, while a calculated one is the spin within a sphere.", "Measured: band gap 0 eV (C1_b half-Heusler, metallic, no gap).", "Measured: density 7530 kg/m³ (C1_b half-Heusler).", "Measured: density 7530 kg/m³, or 7.53 g/cm³ (C1_b half-Heusler).", "Measured: saturation moment per atom 1.4 μB (ground state).", "Measured: saturation moment per atom 1.31 μB (cubic).", "Measured: saturation moment per atom 1.3 μB (C1b).", "Measured: volume 17.16 Å³/atom (diffraction).", "Measured: volume 17.23 Å³/atom (diffraction).", "Measured: volume 17.29 Å³/atom (diffraction)."], "structure": {"cell": {"a": 5.89}, "sites": [["Mn", "4a", 0, 0, 0], ["Ni", "4c", 0.25, 0.25, 0.25], ["Sb", "4b", 0.5, 0.5, 0.5]], "relaxed_in": "r²SCAN", "before_relaxation": {"source": "a measured one from the Crystallography Open Database", "space_group": "F-43m", "cell": {"a": 5.927}, "sites": [["Mn", "4a", 0, 0, 0], ["Ni", "4c", 0.25, 0.25, 0.25], ["Sb", "4b", 0.5, 0.5, 0.5]]}}, "notes_on_the_results": {"notes": ["The formation energy is relative to antiferromagnetic δ-Mn (lower in r²SCAN than its usual form), ferromagnetic fcc Ni and rhombohedral Sb.", "Learned potentials relaxed some other structures of this formula and put them higher, and DFT didn't calculate them, so one may still be lower. Of those with another symmetry than this one, the nearest are in space groups Fm-3m and P4/nmm, and are estimated to lie about 80 and 125 meV per atom higher."]}, "run_times": {"relaxation_and_ground_state": ["r²SCAN single point, 9 runs (spin-polarised): from 6 s (3 atoms, 6×6×6 k-mesh) to 58 s (6 atoms, 864 k-points) on 4 vCPUs, summing to 3.5 min.", "r²SCAN relaxation (3 atoms, 9×9×9 k-mesh, spin-polarised, 3 steps): 25 s on 4 vCPUs (Intel Xeon).", "r²SCAN relaxation, 2 runs (spin-polarised): 23 s (3 atoms, 16×16×16 k-mesh, 3 steps) and 87 s (6 atoms, 392 k-points, 4 steps) on 16 vCPUs.", "r²SCAN single point with band energies, 3 runs (3 atoms, 16×16×16 k-mesh, spin-polarised): from 30 s (bands at 22 k-points) to 45 s (bands at 145 k-points) on 4 vCPUs (AMD EPYC), summing to 1.8 min.", "r²SCAN single point with density of states (3 atoms, 14×14×14 k-mesh, spin-polarised): 21 s on 4 vCPUs (AMD EPYC).", "r²SCAN+SOC single point with density of states (3 atoms, 14×14×14 k-mesh): 46 s on 16 vCPUs (AMD EPYC).", "Together these used 66 vCPU-minutes."]}}